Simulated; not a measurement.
{"formula": "HoAl3(BO3)4", "space_group": "R32", "property": "point defect", "of": {"defect": "Mg on Ho's site"}, "method": {"name": "HSE06 supercell at one k-point, with the atoms held where r²SCAN left them after a search in PBEsol, and corrected for its size", "program": "VASP 6.6.1, with our DFT code for the band gap and the permittivities, and pydefect 0.10.1 for the correction", "known_error": "Only two deep acceptors' levels were checked, which were 0.06 and 0.13 eV deeper than measured; it binds localised holes less deeply than our study in r²SCAN, by up to 2 eV in the widest gaps."}, "notes": ["Charges from +1 to −1 were calculated, in a supercell of 120 atoms whose images lie 11.0 Å apart. There, at one mean-value k-point, away from Γ, VASP relaxed eight defect structures with PBEsol, and then, with r²SCAN, the best at each charge that the defect held. A relaxation stops, often at its first step in the second functional, once it is predicted to gain under 4 meV more in the first or 8 meV in the second, and that gain is counted. One that runs out of steps may have up to 50 meV left. The size correction (after Kumagai and Oba) uses a static permittivity of 9.7 to 11.0 by axis.", "Only the nearest neighbours are listed, so longer bonds may be left out.", "The remaining notes are on the crystal's structure and ground state.", "Ho is calculated as trivalent, with its 4f electrons held in the core, so their moment and levels are left out. Its PAW file is pslibrary's, regenerated with an added f projector that was set by agreement with VASP.", "The gap in r²SCAN is usually too narrow, but the 4f levels that are left out, above all Pr's and Tb's, can really lie inside a wide gap, and make the real one narrower still."], "caution": "Some of these results are doubtful; see the notes after them.", "structure": {"cell": {"a": 9.276, "c": 7.208}, "sites": [["Ho", "3a", 0, 0, 0], ["Al", "9d", 0.5556, 0, 0], ["B", "3b", 0, 0, 0.5], ["B", "9e", 0.4433, 0, 0.5], ["O", "9e", 0.5916, 0, 0.5], ["O", "9e", 0.8512, 0, 0.5], ["O", "18f", 0.033, 0.2164, 0.1872]], "relaxed_in": "r²SCAN", "starting_structure": "a measured one from the Crystallography Open Database"}, "values": {"host_band_gap_eV": 7.53, "stable_charges": [0, -1], "further_charges_may_be_stable": true, "transition_levels": [{"charges": "0/-1", "above_valence_band_eV": null, "below_conduction_band_eV": null}]}, "ground_state": {"method": "r²SCAN", "program": "our DFT code", "energy_above_hull_meV_per_atom": 0, "magnetic_order_without_4f_moments": "none"}, "notes_on_the_results": {"notes": ["VASP then ran HSE06 on two of the defect's structures and on the perfect cell, with the atoms held. Those are the states that were stable in r²SCAN or might become so, and the hybrid hasn't tested any other charge. The valence-band top is the perfect cell's highest level, moved by r²SCAN's step from its k-point to the true top, and the gap of 7.5 eV is HSE06's by our DFT code. The 4f electrons of Ho are held in the core, so any band edge, level or trapping that they would bring is left out.", "As the Fermi level rises through the gap, the defect's charge goes from 0 to −1. (0/−1) isn't settled: at a charge of 0, the study in r²SCAN, with self-interaction taken out, traps its hole, and the hybrid binds it less than that study does, and by under 0.6 eV if at all, on a structure from that study. It isn't known whether the defect can turn positive.", "Counting from the valence-band top, the study from r²SCAN's energies, in the same gap, has (0/−1) at 1.39 eV. That study's energy at a charge of 0 isn't plain r²SCAN's, whose self-interaction tends to spread a carrier. The trapped hole's energy is taken from its orbital, as calculated in the same structure without that carrier.", "At a charge of −1, it has 6 O at 2.24 Å, where Ho had 6 O at 2.31 Å.", "With self-interaction taken out, the study in r²SCAN traps a hole 1.39 eV from the valence-band top, at a charge of 0. Methods can differ by half an eV or more on such a carrier, even on one structure.", "These further numbers aren't settled. A state at a charge of 0 isn't counted, since a carrier is bound less than in r²SCAN with its self-interaction taken out. If it is counted, then by HSE06's own states, at 0 and −1, (0/−1) lies 0.59 eV above the valence-band top.", "No starting structure put a second hole into the first one's distortion, so a state with two may lie lower than any here, which would deepen its level or add one.", "HSE06 often makes so wide a gap too narrow, by a few tenths of an eV or, in the widest, by over 2 eV, so levels may lie further from one edge or both than is given, and one just inside the true gap may be missed."]}, "run_times": {"this_property": ["Our DFT code, r²SCAN single point (20 atoms, 4×4×4 k-mesh): 17 s on 4 vCPUs (Intel Xeon).", "Our DFT code, HSE06 single point with band energies (20 atoms, 28 k-points, bands at 4 k-points): 47 s on 16 vCPUs (Intel Xeon).", "Our DFT code, r²SCAN single point with band energies (20 atoms, 100 k-points, bands at 4 k-points): 16 s on 4 vCPUs (Intel Xeon).", "Our DFT code, r²SCAN DFPT Γ-point phonons, permittivity and Born charges with their ground state (20 atoms, 4×4×4 k-mesh): 4.5 min on 16 vCPUs (AMD EPYC).", "pydefect, finite-size charge corrections, 15 runs: 2 to 3 s each on 4 vCPUs, summing to 36 s.", "Its runs, timed or not, include those on the perfect crystal, and the semilocal search for the defect's structures."]}}